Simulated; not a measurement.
{"property": "XPS core-level shifts at a defect", "host": "zinc-blende GaAs", "formula": "GaAs", "space_group": "F-43m", "defect": "Ga on a site of As next to Zn on a site of Ga", "symbol": "Ga_As–Zn_Ga(-1)", "charge": -1, "series": ["Core-level shifts of Zn in zinc-blende GaAs", "Core-level shifts of the host's atoms around a guest on a site of Ga next to Ga on a site of As in zinc-blende GaAs"], "method": "Every value is calculated by DFT, and not measured, in the plane-wave PAW program VASP 6.6.1. The cell has 216 sites, on a lattice from r²SCAN in our DFT code, with one mean-value k-point, a cutoff of 410 eV, a finer grid for the density than usual and the PAW files As_GW, Ga_GW and Zn. The Ga that gets a hole has Ga_d_GW instead, whose d shell is in the valence, both with the hole and without, but not in the relaxation or the table of atoms. The start is the lowest state of this charge in an earlier search of many sites, shapes and spins, in r²SCAN and HSE06. Its relaxation is in the meta-GGA r²SCAN, as a closed shell. That state's bonds, charges and core levels are used to choose at most three atoms, within 5.5 Å of the defect. On that structure, r²SCAN, the screened hybrid HSE06 and the GGA PBEsol give each one's binding energy as the difference of two total energies (ΔSCF), without and with a whole core hole. Its electron leaves the cell, the valence electrons relax, and the atoms and the other core electrons are held. The hole has no spin, and there is no spin–orbit coupling. Such an energy holds a constant of the PAW file, so only its shift is given, from a reference in the same supercell. Our own code aligns each cell with the perfect one by its far atoms' core levels, and takes out the potential of a charged defect's images, as Kumagai and Oba's point charges (Phys. Rev. B 89, 195205) in the crystal's calculated static permittivity. Bader charges are from critic2, with the smooth valence density summed in the whole density's basins, so they can differ from all-electron ones. The warm-ups start from neutral atoms' density, which in a charged cell draws a harmless warning from VASP's mixer (BRMIX).", "definitions": "A positive shift is to a higher binding energy. It's that between two peaks of one sample, with one Fermi level, in the limit of few defects. A defect that moves the Fermi level also moves all the peaks together, which isn't counted. A charged defect's own potential is counted, with no screening by free carriers or by a nearby defect of the other sign. The initial-state part is from the Kohn–Sham core level in the ground state, and the screening part is the rest, which is negative where the electrons screen the hole better than at the reference. The final state is the one that an SCF with a closed shell reached, and there are no satellites, widths or intensities. Few atoms lie beside a dilute defect, so a shift doesn't show that its peak could be seen. A small v is a vacancy.", "lab_check": "This method missed its lab check, whose mark was a mean miss of 25%. On 36 shifts of a host's atom with one or two known bonds changed, r²SCAN's mean miss was 0.63 eV, or 56% of the measured shifts' mean size (59% in HSE06 and 52% in PBEsol). Of the 34 that were measured at 0.3 eV or more, it gave 33 the right sign and 1 almost no shift, but it gave the smaller shift of Si–H in silicon the wrong sign. All are lines of O, C, Si, Ge or As, so no metal's line was checked, and none was measured at a lone defect in a bulk crystal. They are of the same bond at a surface, at an interface or in a film, where its strain, screening and charge differ. Our shift was too large in 13 of the 14 where our defect was charged (mostly O–H), and too small in 15 of the 22 where it was neutral. On 6 shifts between two forms of a guest, mostly in heavily doped or implanted samples, r²SCAN's mean miss was 2.55 eV (89%), with every sign right. Most of that miss is from two shifts in SiO₂ between forms of opposite charge, which it made about 2.5 times too large.", "known_error": "In our tests in r²SCAN, a cell about twice as large moved 35 shifts at 16 charged defects by a mean 0.02 eV (1.5% of their mean size) and at most 0.08, and 12 shifts at 6 neutral ones by a mean 0.04 eV (6%) and at most 0.15, at a deep defect in silicon. A cutoff of 600 eV with harder PAW files for the light elements moved 20 shifts by a mean 0.01 eV (0.7%). Like atoms' core levels in the perfect cells differ by up to 0.04 eV, and mostly by under 0.01, so a shift of under 0.1 eV means little. Searching 61 defects again, with three times the random moves, found a lower state at 7 of their 183 stable charges (4%).", "notes": ["With one k-point, atoms that should be alike beside a deep defect in silicon can differ in their places and shifts, and the most shifted of them is the one given. This host's narrow gap probably gives it the same error.", "This PAW file for As freezes the shallow 3d shell that holds the hole, which can put its shifts off, above all beside O or F. "], "lines": [{"line": "Zn 2p", "atom": "Zn2", "which": "the defect's own Zn", "neighbours_in_r²SCAN": "3 As at 2.39 Å and 1 Ga at 3.07 Å", "Bader_charge_in_r²SCAN_e": 0.49, "against": "the line of Zn_Ga(-1) in the same crystal", "shift_eV": {"r²SCAN": 0.6, "HSE06": 0.65, "PBEsol": 0.47}, "agreement_between_methods": "The three methods agree on the sign. They span 0.18 eV, or 31% of their mean size.", "parts_in_r²SCAN_eV": {"initial_state": 0.6, "screening": 0.0}, "alignment_and_images_included_in_r²SCAN_eV": 0.0, "reference_sites_in_r²SCAN": [{"neighbours": "4 As at 2.44 Å", "Bader_charge_e": 0.55}]}, {"line": "Ga 2p", "atom": "Ga1", "which": "part of the defect itself, on no site of Ga's own or sharing one", "neighbours_in_r²SCAN": "3 Ga at 2.38 Å and 1 Zn at 3.07 Å", "Bader_charge_in_r²SCAN_e": 0.05, "against": "the line of Ga in the perfect crystal", "note": "With the hole the far atoms feel only part of the charge that they do of a hole in the perfect crystal (68% in r²SCAN and 60% in PBEsol). So some charge may have fallen towards that hole, or another final state may lie close by, and this shift is less sure.", "shift_eV": {"r²SCAN": -1.05, "HSE06": -0.98, "PBEsol": -0.98}, "agreement_between_methods": "The three methods agree on the sign. They span 0.07 eV, or 7% of their mean size.", "parts_in_r²SCAN_eV": {"initial_state": -0.78, "screening": -0.27}, "alignment_and_images_included_in_r²SCAN_eV": -0.19, "reference_sites_in_r²SCAN": [{"neighbours": "4 As at 2.45 Å", "Bader_charge_e": 0.67}]}, {"line": "As 3d", "atom": "As6", "which": "the As whose bonds the defect changes most, or one of several such, which is on or near a site of its own, 2.4 Å from the nearest part of the defect", "neighbours_in_r²SCAN": "1 Zn at 2.39 Å and 3 Ga at 2.44 to 2.46 Å", "Bader_charge_in_r²SCAN_e": -0.69, "against": "the line of As in the perfect crystal", "shift_eV": {"r²SCAN": -0.34, "HSE06": -0.35, "PBEsol": -0.33}, "agreement_between_methods": "The three methods agree on the sign. They span 0.02 eV, or 6% of their mean size.", "parts_in_r²SCAN_eV": {"initial_state": -0.34, "screening": 0.0}, "alignment_and_images_included_in_r²SCAN_eV": -0.18, "reference_sites_in_r²SCAN": [{"neighbours": "4 Ga at 2.45 Å", "Bader_charge_e": -0.67}]}], "structure_in_r²SCAN": {"shape": "One Ga lies on a 4-fold site of As, with 3 Ga at 2.38 Å and 1 Zn at 3.07 Å. One Zn lies 0.36 Å from a 4-fold site of Ga, with 3 As at 2.39 Å and 1 Ga at 3.07 Å. Those two atoms are 3.07 Å apart.", "largest_force_eV_per_Å": 0.03, "triplet_above_the_closed_shell_at_this_structure_and_k_point_eV": 0.96, "references": {"Zn_Ga(-1)": "One Zn lies on a 4-fold site of Ga, with 4 As at 2.44 Å."}, "primitive_cell_Å": ["2.8340 -2.8341 0.0000", "-2.8340 0.0000 -2.8340", "2.8340 2.8341 0.0000"], "supercell_matrix": [[3, 6, 3], [3, 0, 3], [3, 0, -3]], "nearest_image_Å": 17}, "run_times": ["r²SCAN relaxation in VASP, with core levels and a triplet's single point, 2 runs (216 atoms): 802 to 2,932 s each on 16 vCPUs (AMD EPYC).", "r²SCAN relaxation of the perfect cell in VASP, with core levels (216 atoms): 655 s on 16 vCPUs (AMD EPYC).", "r²SCAN single point in VASP, and its Bader charges in critic2, 3 runs (216 atoms): 953 to 976 s each on 16 vCPUs (AMD EPYC).", "r²SCAN single points without a core hole and with each, in VASP, from a semilocal warm-up, 5 runs (216 atoms): 730 to 2,169 s each on 16 vCPUs (AMD EPYC, Intel Xeon).", "HSE06 single point without a core hole, in VASP, from a semilocal warm-up, 5 runs (216 atoms): 1,531 to 4,420 s each on 16 vCPUs (AMD EPYC, Intel Xeon).", "HSE06 single point with a core hole, in VASP, from a semilocal warm-up, 6 runs (216 atoms): 1,613 to 3,691 s each on 16 vCPUs (AMD EPYC, Intel Xeon).", "PBEsol single points without a core hole and with each, in VASP, from a semilocal warm-up, 5 runs (216 atoms): 403 to 1,059 s each on 16 vCPUs (AMD EPYC).", "PBEsol single point without a core hole, in VASP, from a semilocal warm-up (216 atoms): 140 s on 16 vCPUs (Intel Xeon)."]}